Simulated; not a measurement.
{"formula": "K2BaNpF8", "space_group": "I-4m2", "property": "magnetic ordering temperature, exchange couplings and magnons", "method": {"name": "r²SCAN+U (U = 1 eV on Np) fit to collinear orders' energies, with a classical Monte Carlo", "program": "The DFT code and UppASD 6.0.2", "known_error": "Our tests had too few crystals with such spins to give its error."}, "notes": ["These values belong to the calculated collinear order, which may well not be the real one, and another order would have others.", "The couplings are from the energies of collinear orders, with the relaxed crystal held. 6 runs were made, in cells of up to 24 atoms. The k-meshes have 24 to 36 points.", "The remaining notes are on the crystal's structure and ground state.", "The ground state's moments on neptunium are the spins alone, without the orbital moments that spin–orbit coupling brings. The real moments on neptunium, and their order, may be quite different, or they may vanish.", "With spin–orbit coupling a gap in r²SCAN+U is usually too narrow, so it needn't be nearer the real one than the gap without.", "r²SCAN+U can choose the wrong magnetic order, or give one to a crystal that really has none."], "caution": "The crystal's structure or ground state is in some doubt; see the notes after the results.", "structure": {"cell": {"a": 5.992, "c": 11.737}, "sites": [["K", "2a", 0, 0, 0], ["K", "2c", 0, 0.5, 0.25], ["Ba", "2b", 0, 0, 0.5], ["Np", "2d", 0, 0.5, 0.75], ["F", "16j", 0.2179, 0.2777, 0.6369]], "relaxed_in": "r²SCAN+U (U = 1 eV on Np)", "starting_structure": "a calculated one from the Alexandria database"}, "values": {"curie_temperature_K": null}, "ground_state": {"method": "r²SCAN+U", "program": "dft", "energy_above_hull_meV_per_atom": 3, "magnetic_order": "ferromagnetic", "kind_of_order_is_decided_in_this_method": false}, "notes_on_the_results": {"notes": ["Because of the f moments of Np, none of the figures below is given as a value.", "They are fitted to E = −Σ J e·e over pairs of unit vectors, so a positive J favours parallel spins. There are 3 couplings, out to 8.5 Å, which take in those of longer bonds. They have as many terms as there are energies, so nothing tests the fit. The spins are Np 3.0 μB, by the orders' net moments. Spin–orbit coupling is left out, and the functional describes the f moments of Np badly, so what follows may be far from the truth.", "No coupling reaches 0.01 meV, so its spins are as good as free, and there are no values.", "The remaining notes are on the crystal's structure and ground state.", "The magnetic order is undecided, since the lowest states are too close to rank with confidence."]}, "run_times": {"this_property": ["r²SCAN+U single point, 6 runs (24 atoms, spin-polarised): from 1.9 min (24 k-points) to 3.6 min (36 k-points) on 4 vCPUs (Intel Xeon), summing to 15 min."]}}